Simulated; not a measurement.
{"formula": "CaNiPt2", "space_group": "R-3m", "property": "Bader charges", "method": {"name": "r²SCAN, with Bader's analysis of the density", "program": "our DFT code", "known_error": "In our tests on over 100 crystals, our DFT code's and VASP's mean charges of an element differed by 0.01 e in the median, and by about 0.3 e at most, in perchlorates, where our DFT code's match a calculation with all the electrons."}, "notes": ["Sites are numbered by element in the order of the structure's list, and are given only where an element's atoms differ by 0.05 e or more.", "A Bader charge is not an oxidation state: in a salt it's usually smaller, and in an alloy it also counts how the atoms share the space.", "Our own script averages the atoms' charges, and gives any maximum of the density on a bond between two like atoms of a non-metal or metalloid to those atoms.", "Electrons between the atoms, as in an electride, count as an atom's unless the density has a maximum there.", "The values leave out spin–orbit coupling."], "caution": "The crystal's structure or ground state is in some doubt; see the notes after the results.", "structure": {"cell": {"a": 5.371, "c": 24.529}, "sites": [["Ca", "3a", 0, 0, 0], ["Ca", "6c", 0, 0, 0.141], ["Ni", "3b", 0, 0, 0.5], ["Ni", "6c", 0, 0, 0.3326], ["Pt", "18h", 0.1664, 0.8336, 0.2512]], "relaxed_in": "r²SCAN", "starting_structure": "a calculated one from the Open Quantum Materials Database"}, "values": {"mean_charges_e": {"Ca": 1.42, "Ni": 0.12, "Pt": -0.77}, "charges_of_unlike_sites_e": {"Ca1": 1.47, "Ca2": 1.39, "Ni1": 0.02, "Ni2": 0.17}, "mean_basin_volumes_Å3": {"Ca": 12.7, "Ni": 12.8, "Pt": 21.3}}, "ground_state": {"method": "r²SCAN", "program": "our DFT code", "energy_above_hull_meV_per_atom": 68, "magnetic_order": "ferrimagnetic", "kind_of_order_is_decided_in_this_method": false}, "notes_on_the_results": {"notes": ["The remaining notes are on the crystal's structure and ground state.", "DFT often gives a metal weak moments that the real one lacks, so this one's may not be real."]}, "run_times": {"this_property": ["Our DFT code, r²SCAN single point with Bader charges (12 atoms, 500 k-points, spin-polarised): 46 s on 16 vCPUs (Intel Xeon)."]}}